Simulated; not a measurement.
{"formula": "Bi2O3", "space_group": "Pccn", "property": "point defect", "of": {"defect": "Mg on Bi's site"}, "method": {"name": "r²SCAN supercell at one k-point, searched from several starting structures in PBEsol, corrected for its size, and set against HSE06's band edges", "program": "VASP 6.6.1, with our DFT code for the band edges and the permittivity, and pydefect 0.10.1 for the correction", "known_error": "Twenty-four acceptors' levels were 0.26 eV from measured ones on average, and mostly too deep, and localised holes were up to 0.8 eV too deep; formation energies were 0.5 eV off for Schottky and Frenkel pairs, nearly all in halides, and a like calculation of neutral oxygen vacancies was 0.8 eV off."}, "notes": ["Charges from +1 to −1 were calculated, in a supercell of 80 atoms whose images lie 11.2 Å apart. There, at one mean-value k-point, away from Γ, VASP relaxed seven defect structures with PBEsol, and then, with r²SCAN, the best at each charge that the defect held. A relaxation stops, often at its first step in the second functional, once it is predicted to gain under 4 meV more in the first or 8 meV in the second, and that gain is counted. One that runs out of steps may have up to 50 meV left. The size correction (after Kumagai and Oba) uses a static permittivity of 15 to 63 by axis."], "caution": "Some of these results are doubtful; see the notes after them.", "structure": {"cell": {"a": 5.118, "b": 12.689, "c": 5.602}, "sites": [["Bi", "8e", 0.0418, 0.1261, 0.1823], ["O", "4c", 0.25, 0.25, 0.4902], ["O", "8e", 0.1256, 0.0575, 0.8343]], "relaxed_in": "r²SCAN", "starting_structure": "a measured one from the Crystallography Open Database"}, "values": {"host_band_gap_eV": 3.27, "stable_charges": [1, 0, -1], "transition_levels": [{"charges": "+1/0", "above_valence_band_eV": null, "below_conduction_band_eV": null}, {"charges": "0/-1", "above_valence_band_eV": 0.72, "below_conduction_band_eV": 2.55, "kind": "hole localised at the defect"}], "formation_energy_with_fermi_level_at_valence_band_top_eV": {"+1": 1.94, "0": 2.42, "-1": 3.14}, "formation_energy_with_fermi_level_in_mid_gap_eV": 1.5, "growth_for_these_energies": {"favours_the_defect": "most", "chemical_potentials_from_elements_at_0_K_eV": {"Mg": -4.85, "Bi": -1.55}, "in_equilibrium_with": ["O₂ gas at 1000 K and 1 bar", "solid MgO from the Materials Project"]}, "unpaired_electrons": {"+1": 0, "0": 1, "-1": 0}, "capture_of_a_carrier": {"charge_before": 0, "captures": "electron", "zero_phonon_line_eV": 2.55, "relaxation_energy_eV": 1.24, "mean_phonon_energy_meV": 42, "huang_rhys_factor": 29.8, "classical_barrier_to_nonradiative_capture_eV": 0.34, "emission_peak_if_radiative_eV": 1.31, "emission_width_at_300_K_eV": 0.66}}, "ground_state": {"method": "r²SCAN", "program": "our DFT code", "energy_above_hull_meV_per_atom": 0, "magnetic_order": "none"}, "notes_on_the_results": {"notes": ["Aligned by the mean electrostatic potential, HSE06's valence-band top lies 0.44 eV below r²SCAN's, and its conduction-band bottom 0.17 eV above r²SCAN's, whose gap is 2.67 eV with the supercell's settings. These values leave out spin–orbit coupling, which narrows the ground state's gap by 0.09 eV. Unless it is said below, a deep level stays put while those edges move, so its depth changes by that edge's shift.", "The level (+1/0) isn't settled, since if the localised hole comes out too deep, it comes out too near the valence band. The crossing (+1/−1) doesn't depend on that, and lies 0.60 eV above the valence-band top. At the level (0/−1) the hole is localised on a pair of O that were 2.74 Å apart. Its energy is taken from the orbital that it empties, in the distorted cell with that orbital filled, since r²SCAN would spread it out, and moves with the valence-band top from r²SCAN to HSE06.", "At a charge of −1, it has 4 O at 1.95 to 2.21 Å, where Bi had 4 O at 2.09 to 2.48 Å, and lies 0.4 Å off the site. At a charge of +1, it has 5 O at 1.98 to 2.34 Å, where Bi had 4 O at 2.09 to 2.48 Å, and lies 0.5 Å off the site, and one O atom has moved 0.7 Å towards the defect's site. At a charge of 0 the defect has the localised hole. It is shared by two O, which close from 2.74 to 2.38 Å and hold 56% and 24% of its orbital.", "At a charge of 0 the defect can capture an electron from the conduction-band bottom, which frees 2.55 eV. The atoms then move, by 5.7 amu^½ Å in mass-weighted distance, and give 1.24 eV to phonons, so the emission peaks at 1.31 eV. Of that relaxation, 0.28 eV is the correction for the cell's size, mostly for the ions' polarisation beyond it. The motion and its forces are only those within the cell. By the forces that set off that motion, the phonons' mean energy is 42 meV, and so the Huang–Rhys factor is 30. That makes the band 0.54 eV wide at half its height in the cold, and 0.66 eV at 300 K. The two states' parabolas cross 0.34 eV up, which is the classical barrier to capture without light. Any error in HSE06's gap passes into these energies. Stiff modes rule the phonons' mean energy, so the Huang–Rhys factor is a lower bound. In our tests in GaN, this method's emission peaks were 0.15 to 0.9 eV too low.", "Whether the perfect crystal traps a hole as deeply isn't known.", "These numbers aren't settled, and are only for information. Counted from the valence-band top, the runs put the level (+1/0) at 0.48 eV.", "O₂ is taken as no richer than at 1000 K and 1 bar, and all else is at 0 K. With the Fermi level less than 0.14 eV below the conduction-band bottom its energy is below zero, so it would form until it had pushed the Fermi level back.", "The charge 0 is stable by only 0.12 eV, which is within this method's error, so it may not be stable at all. Places off the site weren't searched at a charge of −1, and so small an ion may lie lower at one. This Mg has no valence electron left to give once the defect's charge is −1, so at +1 the further holes are on the host's atoms, some of which may have formed a new bond. Only the nearest neighbours are listed, so longer bonds may be left out. In such a compound of Bi, HSE06's gap may be too wide as well as too narrow, and the levels' depths err with it. The edges' error also passes into the formation energies of charged states, and of those with a shallow or localised carrier.", "Another form of this crystal is 3 meV per atom lower, so this one may be unstable to a distortion that this supercell can't hold.", "The remaining notes are on the crystal's structure and ground state.", "Without spin–orbit coupling, a wide gap in r²SCAN of an oxide of Bi is typically within about 10% of the measured edge of absorption."]}, "run_times": {"this_property": ["Our DFT code, r²SCAN single point (20 atoms, 24 k-points): 14 s on 4 vCPUs (AMD EPYC).", "Our DFT code, HSE06 single point (20 atoms, 24 k-points): 51 s on 16 vCPUs (AMD EPYC).", "Our DFT code, r²SCAN single point with band energies (20 atoms, 64 k-points, bands at 4 k-points): 18 s on 4 vCPUs (AMD EPYC).", "Our DFT code, r²SCAN DFPT Γ-point phonons, permittivity and Born charges with their ground state (20 atoms, 48 k-points, further k-points of its own for the field's response): 1.7 min on 16 vCPUs (AMD EPYC).", "Our DFT code, r²SCAN DFPT Γ-point phonons with their ground state (20 atoms, 168 k-points): 2.4 min on 16 vCPUs (AMD EPYC).", "pydefect, finite-size charge corrections, 15 runs: 2 to 4 s each on 4 vCPUs, summing to 36 s.", "Its runs, timed or not, include those on the perfect crystal, and any on an element, but not those behind its hull of competing phases."]}}